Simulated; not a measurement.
{"formula": "C16H12CdN6S4", "space_group": "P2_1/c", "property": "band gap", "method": {"name": "HSE06, without phonons or spin–orbit coupling, but for the values that name the coupling", "program": "dft", "known_error": "In our tests on 150 semiconductors to which it gave 1 to 4 eV, HSE06 missed the measured gap by 0.3 eV on average, and was up to about 1 eV too narrow in ionic ones."}, "notes": ["Coordinates of k are in the reciprocal axes of the conventional cell."], "structure": {"cell": {"a": 5.861, "b": 11.292, "c": 14.74, "beta": 98.6}, "sites": [["Cd", "2a", 0, 0, 0], ["C", "4e", 0.046, 0.023, 0.5408], ["C", "4e", 0.0524, 0.6528, 0.6954], ["C", "4e", 0.2586, 0.5169, 0.0955], ["C", "4e", 0.3228, 0.0334, 0.6824], ["C", "4e", 0.4018, 0.6049, 0.0671], ["C", "4e", 0.4044, 0.14, 0.3749], ["C", "4e", 0.4911, 0.6421, 0.464], ["C", "4e", 0.4845, 0.0061, 0.2612], ["N", "4e", -0.0111, 0.5754, 0.6441], ["N", "4e", 0.3187, 0.6147, 0.4895], ["N", "4e", 0.3532, 0.0905, 0.2913], ["H", "4e", 0.0408, 0.5945, 0.9286], ["H", "4e", 0.2192, 0.1027, 0.706], ["H", "4e", 0.2098, 0.1209, 0.2491], ["H", "4e", 0.3635, 0.6474, 0.0009], ["H", "4e", 0.2869, 0.2072, 0.3925], ["H", "4e", 0.4301, 0.5262, 0.6924], ["S", "4e", 0.1379, 0.7544, 0.771], ["S", "4e", 0.2706, 0.1867, 0.0703]], "relaxed_in": "r²SCAN+rVV10", "starting_structure": "a measured one from the Crystallography Open Database"}, "values": {"band_gap_eV": 2.1, "gap_type": "direct", "valence_top_at": "zone-boundary point k = (0.5, 0, 0)", "conduction_bottom_at": "zone-boundary point k = (0.5, 0, 0)", "least_direct_gap_eV": 2.1, "band_gap_with_spin_orbit_eV": 2.1}, "ground_state": {"method": "r²SCAN+rVV10", "program": "dft", "energy_above_hull_meV_per_atom": 239, "band_gap_eV": 1.39, "magnetic_order": "none"}, "notes_on_the_results": {"notes": ["Spin–orbit coupling doesn't change the gap in r²SCAN on this structure, and so is taken not to change HSE06's.", "The remaining notes are on the crystal's structure and ground state.", "Its volume ends 6% smaller than in the measured structure from which it began. The calculation leaves out thermal and zero-point expansion."]}, "run_times": {"this_property": ["HSE06 single point with band energies (78 atoms, 6 k-points, bands at 6 k-points): 44 s on 32 vCPUs (AMD EPYC).", "r²SCAN single point, 2 runs (78 atoms): 10 s (12 k-points) and 18 s (40 k-points) on 16 vCPUs (AMD EPYC).", "r²SCAN single point with band energies, 2 runs (78 atoms, 12 k-points): 20 s (bands at 18 k-points) and 29 s (bands at 35 k-points) on 16 vCPUs (AMD EPYC).", "r²SCAN+SOC single point with band energies (78 atoms, 12 k-points, with a search for the band edges over many further k-points): 70 s on 16 vCPUs (AMD EPYC).", "Together these used 63 vCPU-minutes.", "Of these, the runs added for a study of the band edges with spin–orbit coupling (methods run: r²SCAN, r²SCAN+SOC) used 39 vCPU-minutes.", "A calculation may also rest on runs that weren't added for it."]}}